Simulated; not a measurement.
{"series": "A metal's adatom takes a ligand from the terrace and desorbs (the metal and its face: Re on Re(0001); the element that it takes: Cl; its other ligands, which are O atoms: 0; the atoms of that element on the cell's terrace: 6)", "what_changes": "the atoms of that element that it already has", "about": "These values are gathered from the members' own records, and the series may have further members that aren't given here. A pair of members is compared in the methods that have both. The methods disagree on it if two put it in opposite orders, each by more than any stated margin, and it's otherwise too close to tell if one is within that margin. Signs are counted likewise. A percentage is null where the mean size is within the margin. Agreement between methods doesn't show that they're right.", "quantities": [{"quantity": "the barrier to the ligand's uptake, from the lowest earlier minimum, in eV", "methods_and_checks": ["Plane-wave PAW DFT on slabs in the DFT code, with no zero-point terms. A learned potential proposed the structures, r²SCAN+rVV10 converged them, and any other method is a single point on those. This sort of step hasn't been checked against measurements. In a related check of 14 measured bonds of H, O, Cl and I atoms to metals, r²SCAN+rVV10 overbound by a mean 12% (28% in the four with a halogen), where RPBE erred by 5%. RPBE has no dispersion term, so can put a state that dispersion binds, as it does a large adsorbed molecule, far too high. The methods' agreement is therefore also counted without it. Each member's path starts from just one arrangement. So a difference of several tenths of an eV, or as much as a barrier itself, may only reflect the side from which the ligand comes, or a missed path."], "members": [{"member": "2", "note": "Its own record lists a doubt. It counts from a form of the surface 0.26 eV below the prepared one. Its path ends 0.42 eV above the lowest adsorbed product found.", "r²SCAN+rVV10": 1.01, "rev-vdW-DF2": 0.74, "RPBE": 0.63}, {"member": "3", "note": "Its own record lists a doubt. It counts from a form of the surface 0.57 eV below the prepared one.", "r²SCAN+rVV10": 0.64, "rev-vdW-DF2": 0.5, "RPBE": 0.43}, {"member": "4", "note": "Its own record lists a doubt. It counts from a form of the surface 0.31 eV below the prepared one. The barrier's saddle is that of the approach across the terrace, with the new bond's atoms still 3.6 Å apart. The barrier counts from before a move of 1.7 Å to the path's start, whose own saddle wasn't located. Its path ends 0.63 eV above the lowest adsorbed product found. ", "rev-vdW-DF2": 0.69, "RPBE": 0.76}]}, {"quantity": "the reaction energy of the ligand's uptake, to the lowest adsorbed product found, in eV", "methods_and_checks": ["Plane-wave PAW DFT on slabs in the DFT code, with no zero-point terms. A learned potential proposed the structures, r²SCAN+rVV10 converged them, and any other method is a single point on those. This sort of step hasn't been checked against measurements. In a related check of 14 measured bonds of H, O, Cl and I atoms to metals, r²SCAN+rVV10 overbound by a mean 12% (28% in the four with a halogen), where RPBE erred by 5%. RPBE has no dispersion term, so can put a state that dispersion binds, as it does a large adsorbed molecule, far too high. The methods' agreement is therefore also counted without it."], "members": [{"member": "2", "note": "Its own record lists a doubt. It counts from a form of the surface 0.26 eV below the prepared one.", "r²SCAN+rVV10": 0.56, "rev-vdW-DF2": 0.4, "RPBE": 0.29}, {"member": "3", "note": "Its own record lists a doubt. It counts from a form of the surface 0.57 eV below the prepared one.", "r²SCAN+rVV10": 0.11, "rev-vdW-DF2": 0.07, "RPBE": 0.05}, {"member": "4", "note": "Its own record lists a doubt. It counts from a form of the surface 0.31 eV below the prepared one.", "r²SCAN+rVV10": 0.01, "rev-vdW-DF2": -0.03, "RPBE": -0.19}], "agreement": {"margin": 0.03, "all methods but RPBE": {"on_each_member's_sign": {"agree": 2, "disagree": 0, "too_close_to_tell": 1}, "on_each_pair's_order": {"agree": 3, "disagree": 0}}, "all methods": {"on_each_member's_sign": {"agree": 2, "disagree": 0, "too_close_to_tell": 1}, "on_each_pair's_order": {"agree": 3, "disagree": 0}}, "rev-vdW-DF2 against r²SCAN+rVV10": {"on_each_member's_sign": {"agree": 2, "disagree": 0, "too_close_to_tell": 1}, "on_each_pair's_order": {"agree": 3, "disagree": 0}, "mean_difference": -0.08, "mean_absolute_difference_as_percent_of_the_mean_size": 35.3, "mean_absolute_difference_in_changes_between_members_as_percent_of_their_mean_size": 21.8}, "RPBE against r²SCAN+rVV10": {"on_each_member's_sign": {"agree": 2, "disagree": 0, "too_close_to_tell": 1}, "on_each_pair's_order": {"agree": 3, "disagree": 0}, "mean_difference": -0.177, "mean_absolute_difference_as_percent_of_the_mean_size": 77.9, "mean_absolute_difference_in_changes_between_members_as_percent_of_their_mean_size": 38.2}}}, {"quantity": "the desorption energy of the lowest adsorbed product found, in eV", "methods_and_checks": ["Plane-wave PAW DFT on slabs in the DFT code, with no zero-point terms. A learned potential proposed the structures, r²SCAN+rVV10 converged them, and any other method is a single point on those. This sort of step hasn't been checked against measurements. In a related check of 14 measured bonds of H, O, Cl and I atoms to metals, r²SCAN+rVV10 overbound by a mean 12% (28% in the four with a halogen), where RPBE erred by 5%. RPBE has no dispersion term, so can put a state that dispersion binds, as it does a large adsorbed molecule, far too high. The methods' agreement is therefore also counted without it."], "members": [{"member": "2", "note": "Its own record lists a doubt.", "r²SCAN+rVV10": 5.34, "rev-vdW-DF2": 5.29, "RPBE": 3.28}, {"member": "3", "note": "Its own record lists a doubt.", "r²SCAN+rVV10": 5.1, "rev-vdW-DF2": 4.84, "RPBE": 2.6}, {"member": "4", "note": "Its own record lists a doubt.", "r²SCAN+rVV10": 4.96, "rev-vdW-DF2": 4.54, "RPBE": 2.09}], "agreement": {"margin": 0.03, "all methods but RPBE": {"on_each_member's_sign": {"agree": 3, "disagree": 0}, "on_each_pair's_order": {"agree": 3, "disagree": 0}}, "all methods": {"on_each_member's_sign": {"agree": 3, "disagree": 0}, "on_each_pair's_order": {"agree": 3, "disagree": 0}}, "rev-vdW-DF2 against r²SCAN+rVV10": {"on_each_member's_sign": {"agree": 3, "disagree": 0}, "on_each_pair's_order": {"agree": 3, "disagree": 0}, "mean_difference": -0.243, "mean_absolute_difference_as_percent_of_the_mean_size": 4.7, "mean_absolute_difference_in_changes_between_members_as_percent_of_their_mean_size": 97.4}, "RPBE against r²SCAN+rVV10": {"on_each_member's_sign": {"agree": 3, "disagree": 0}, "on_each_pair's_order": {"agree": 3, "disagree": 0}, "mean_difference": -2.48, "mean_absolute_difference_as_percent_of_the_mean_size": 48.2, "mean_absolute_difference_in_changes_between_members_as_percent_of_their_mean_size": 213.2}}}, {"quantity": "the reaction energy, to the product in the gas, in eV", "methods_and_checks": ["Plane-wave PAW DFT on slabs in the DFT code, with no zero-point terms. A learned potential proposed the structures, r²SCAN+rVV10 converged them, and any other method is a single point on those. This sort of step hasn't been checked against measurements. In a related check of 14 measured bonds of H, O, Cl and I atoms to metals, r²SCAN+rVV10 overbound by a mean 12% (28% in the four with a halogen), where RPBE erred by 5%. RPBE has no dispersion term, so can put a state that dispersion binds, as it does a large adsorbed molecule, far too high. The methods' agreement is therefore also counted without it."], "members": [{"member": "2", "note": "Its own record lists a doubt. It counts from a form of the surface 0.26 eV below the prepared one.", "r²SCAN+rVV10": 5.89, "rev-vdW-DF2": 5.69, "RPBE": 3.57}, {"member": "3", "note": "Its own record lists a doubt. It counts from a form of the surface 0.57 eV below the prepared one.", "r²SCAN+rVV10": 5.21, "rev-vdW-DF2": 4.91, "RPBE": 2.65}, {"member": "4", "note": "Its own record lists a doubt. It counts from a form of the surface 0.31 eV below the prepared one.", "r²SCAN+rVV10": 4.98, "rev-vdW-DF2": 4.51, "RPBE": 1.9}], "agreement": {"margin": 0.03, "all methods but RPBE": {"on_each_member's_sign": {"agree": 3, "disagree": 0}, "on_each_pair's_order": {"agree": 3, "disagree": 0}}, "all methods": {"on_each_member's_sign": {"agree": 3, "disagree": 0}, "on_each_pair's_order": {"agree": 3, "disagree": 0}}, "rev-vdW-DF2 against r²SCAN+rVV10": {"on_each_member's_sign": {"agree": 3, "disagree": 0}, "on_each_pair's_order": {"agree": 3, "disagree": 0}, "mean_difference": -0.323, "mean_absolute_difference_as_percent_of_the_mean_size": 6.0, "mean_absolute_difference_in_changes_between_members_as_percent_of_their_mean_size": 29.7}, "RPBE against r²SCAN+rVV10": {"on_each_member's_sign": {"agree": 3, "disagree": 0}, "on_each_pair's_order": {"agree": 3, "disagree": 0}, "mean_difference": -2.65, "mean_absolute_difference_as_percent_of_the_mean_size": 49.5, "mean_absolute_difference_in_changes_between_members_as_percent_of_their_mean_size": 83.5}}}]}